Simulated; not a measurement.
{"formula": "K2UWO6", "space_group": "I4/mmm", "property": "band gap", "method": {"name": "HSE06, without phonons or spin–orbit coupling", "program": "dft", "known_error": "We have no test on such magnets, and in our tests on four magnetic dioxides of actinides HSE06 missed the measured gap by 0.3 eV on average."}, "notes": ["Whether the gap is direct is judged in the zone of the magnetic cell, which is twice as large as the crystal's primitive cell and folds its bands.", "Spin–orbit coupling, which is left out, splits a partly filled f shell, and may change this gap markedly.", "An atomic sphere holds only a third to three quarters of a 4d or 5d ion's spin.", "The remaining notes are on the crystal's structure and ground state.", "The ground state's moments on uranium are the spins alone, without the orbital moments that spin–orbit coupling brings. The real moments on uranium, and their order, may be quite different, or they may vanish.", "An order of f orbitals can distort a crystal far more here than it really does.", "The gap in r²SCAN+U may be too narrow, but a U on Mo or W can also open a gap in a crystal that is really a metal.", "The magnetic orders were compared without spin–orbit coupling, which is strong on W, and can change which is lowest.", "r²SCAN+U can choose the wrong magnetic order, or give one to a crystal that really has none."], "caution": "Some of these results are doubtful; see the notes after them.", "structure": {"cell": {"a": 5.852, "c": 8.306}, "sites": [["K", "4d", 0, 0.5, 0.25], ["U", "2a", 0, 0, 0], ["W", "2b", 0, 0, 0.5], ["O", "4e", 0, 0, 0.2717], ["O", "8h", 0.2554, 0.2554, 0]], "relaxed_in": "r²SCAN+U (U = 1 eV on uranium and 3 eV on W)", "starting_structure": "a calculated one from the Alexandria database"}, "values": {"band_gap_eV": 1.27, "gap_type": "indirect", "least_direct_gap_eV": 1.31, "band_gap_with_spin_orbit_eV": null, "sizes_of_the_largest_moments_within_atomic_spheres_μB": {"U": 0.88, "W": 0.37}}, "ground_state": {"method": "r²SCAN+U", "program": "dft", "energy_above_hull_meV_per_atom": 42, "band_gap_eV": 1.41, "band_gap_with_spin_orbit_eV": 1.24, "magnetic_order": "antiferromagnetic"}, "notes_on_the_results": {"notes": ["HSE06's state is the lower of two that were found with the d or f orbitals filled differently, by 4 meV per atom.", "HSE06 can hold up moments and open a false gap in a compound of a 4d or 5d metal that is really a metal, as many ruthenates and molybdates are.", "HSE06 with spin–orbit coupling isn't set up here for magnets. The change that the coupling makes in r²SCAN+U would leave a gap of 1.10 eV, but what it does to this partly filled shell there needn't hold in HSE06."]}, "run_times": {"this_property": ["HSE06 single point with band energies, 2 runs (20 atoms, 32 k-points, bands at 2 k-points, spin-polarised): 3.8 to 4.3 min each on 16 vCPUs.", "PBEsol+U single point, 2 runs (20 atoms, 8 k-points, spin-polarised): 14 s to 1.7 min each on 4 vCPUs (Intel Xeon).", "PBEsol+U search for the lowest filling of the orbitals (20 atoms, 8 k-points, spin-polarised, light settings): 94 s on 4 vCPUs (Intel Xeon).", "Together these used 2.4 vCPU-hours."]}}